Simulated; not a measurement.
{"formula": "LiCdN", "space_group": "R3m", "property": "relaxed structure and formation energy", "method": {"name": "r²SCAN", "program": "dft", "known_error": "On compounds other than oxides and halides in our tests, it missed measured formation enthalpies by 0.06 eV per atom and volumes by 1.6% on average. Its competing phases and elements may have used any of our builds. Put on one zero, their energies agreed within 0.13 meV per atom in nine of ten, but about one magnetic run in fifty ended in another state."}, "notes": ["A learned potential took the relaxation's first steps, and DFT finished it. No distortion of lower symmetry was looked for, except any that an order of spins or orbitals brings, so the crystal may be unstable against one.", "The hull is built from a list of measured and predicted phases of these elements, in the same method. Most of those were relaxed by a learned potential and then loosely by DFT, which in a few left the potential's cell as it was.", "The states at the Fermi level are averaged over about 0.1 eV.", "A label such as Li1 counts that element's sites, in the structure's order.", "The formation energy is relative to bcc Li, hcp Cd and N₂ molecules.", "Our list of phases has no other structure of this formula, so none was compared."], "structure": {"cell": {"a": 2.984, "c": 33.967}, "sites": [["Li", "3a", 0, 0, 0], ["Li", "3a", 0, 0, 0.1041], ["Cd", "3a", 0, 0, 0.2587], ["Cd", "3a", 0, 0, 0.512], ["N", "3a", 0, 0, 0.7014], ["N", "3a", 0, 0, 0.7361]], "relaxed_in": "r²SCAN", "before_relaxation": {"source": "a calculated one from the Open Quantum Materials Database", "space_group": "R3m", "cell": {"a": 2.997, "c": 33.764}, "sites": [["Li", "3a", 0, 0, 0], ["Li", "3a", 0, 0, 0.1047], ["Cd", "3a", 0, 0, 0.2593], ["Cd", "3a", 0, 0, 0.512], ["N", "3a", 0, 0, 0.7013], ["N", "3a", 0, 0, 0.7367]]}}, "values": {"formation_energy_eV_per_atom": -0.218, "energy_above_hull_meV_per_atom": 45, "cohesive_energy_eV_per_atom": 2.7, "band_gap_eV": 0.0, "states_at_fermi_level_per_eV_per_atom": 0.2, "unenhanced_sommerfeld_coefficient_mJ_per_K2_per_mol_of_atoms": 0.47, "density_g_per_cm3": 5.07, "volume_Å3_per_atom": 14.55, "magnetic_order": "none", "dimensions_of_bonding": 3, "is_polar": true, "nearest_neighbours_Å": {"N–N": 1.18, "Li–N": 2.09, "Cd–Cd": 2.98}, "neighbours": {"Li1": "3 N at 2.09 Å, 6 Li at 2.98 Å and 3 Cd at 3.07 Å", "Li2": "3 N at 2.09 Å, 6 Li at 2.98 Å and 3 Cd at 3.06 Å", "Cd1": "9 Cd (6 at 2.98 and 3 at 3.22 Å) and 3 Li at 3.07 Å [cuboctahedron]", "Cd2": "9 Cd (6 at 2.98 and 3 at 3.22 Å) and 3 Li at 3.06 Å [anticuboctahedron]", "N1": "1 N at 1.18 Å and 3 Li at 2.09 Å", "N2": "1 N at 1.18 Å and 3 Li at 2.09 Å"}, "lowest_mixture_of_other_formulas": [{"formula": "LiCd3", "space_group": "P6_3/mmc", "share_of_atoms": 0.444, "formation_energy_eV_per_atom": -0.188, "structure_is_from": "the Materials Project"}, {"formula": "LiN2", "space_group": "P6_3/mmc", "share_of_atoms": 0.333, "formation_energy_eV_per_atom": -0.28, "structure_is_from": "our own calculations"}, {"formula": "LiN", "space_group": "Immm", "share_of_atoms": 0.222, "formation_energy_eV_per_atom": -0.388, "structure_is_from": "OQMD"}], "energy_above_that_mixture_meV_per_atom": 45}, "notes_on_the_results": {"notes": ["Through its 3 N, each Li shares corners with 6 Li (Li–N–Li 91°). That count leaves out Cd.", "No lower state came from starting with parallel spins.", "It has no gap, as the valence and conduction bands overlap, by at least 0.62 eV."]}, "run_times": {"relaxation_and_ground_state": ["The learned potential PET-MAD, first guess at the structure, which DFT may not use (6 atoms): 8 s on 4 vCPUs (Intel Xeon).", "r²SCAN single point, 5 runs (6 atoms): from 8 s (432 k-points, light settings) to 19 s (1,323 k-points) on 4 vCPUs (Intel Xeon), summing to 66 s.", "r²SCAN relaxation, 2 runs (6 atoms): 9 s (200 k-points, 6 steps) and 20 s (578 k-points, 4 steps) on 4 vCPUs (Intel Xeon).", "r²SCAN single point with band energies, 3 runs (6 atoms, 675 k-points): from 7 s (bands at 33 k-points) to 25 s (bands at 254 k-points) on 4 vCPUs, summing to 45 s.", "r²SCAN single point with band energies (6 atoms, 675 k-points, bands at 1,077 k-points): 18 s on 16 vCPUs (Intel Xeon).", "Together these used 15 vCPU-minutes."]}}